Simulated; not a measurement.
{"formula": "NaCaNpBr6", "space_group": "P-31c", "property": "relaxed structure and formation energy", "method": {"name": "r²SCAN+rVV10", "program": "dft", "known_error": "On compounds of Pa to Cm in our tests, with or without rVV10, it missed over 50 measured formation enthalpies by 0.07 to 0.08 eV per atom and 147 volumes by 2.2% on average."}, "notes": ["A learned potential took the relaxation's first steps, and DFT finished it. No distortion of lower symmetry was looked for, except any that an order of spins or orbitals brings, so the crystal may be unstable against one.", "The values with spin–orbit coupling rest on a further run, with no atom moved and the spins started along c. All the others leave it out. With Pa to Cm we haven't tested the coupling's effect on the formation energy against measurement, and it can differ much between functionals and between programs.", "The hull is built from a list of measured and predicted phases of these elements, in the same method. Most of those were relaxed by a learned potential and then loosely by DFT, which in a few left the potential's cell as it was.", "In our tests the cohesive energies of Th to Cm missed by up to 1 eV per atom.", "The formation energy is relative to bcc Na, fcc Ca, α-Np and solid Br₂.", "Our list of phases has no other structure of this formula, so none was compared.", "A partly filled 5f shell has several states in r²SCAN, and a calculation can end in one that is up to 0.1 eV per atom above the lowest, with another gap and another ranking of the magnetic orders.", "The moments on neptunium are the spins alone, without the orbital moment, which opposes the spin and is usually as large or larger. The real moments on neptunium, and their order, may be quite different, or they may vanish.", "Neptunium has no stable isotope, so this crystal is radioactive.", "With spin–orbit coupling a gap in r²SCAN+rVV10 is usually too narrow, so it needn't be nearer the real one than the gap without.", "r²SCAN+rVV10 can choose the wrong magnetic order, or give one to a crystal that really has none."], "caution": "Some of these results are doubtful; see the notes after them.", "structure": {"cell": {"a": 7.34, "c": 12.711}, "sites": [["Na", "2b", 0, 0, 0], ["Ca", "2c", "1/3", "2/3", 0.25], ["Np", "2d", "2/3", "1/3", 0.25], ["Br", "12i", -0.0024, 0.342, 0.625]], "relaxed_in": "r²SCAN+rVV10", "before_relaxation": {"source": "a calculated one from the Alexandria database", "space_group": "P-31c", "cell": {"a": 7.429, "c": 13.296}, "sites": [["Na", "2b", 0, 0, 0], ["Ca", "2c", "1/3", "2/3", 0.25], ["Np", "2d", "2/3", "1/3", 0.25], ["Br", "12i", 0.0017, 0.3495, 0.6289]]}}, "values": {"formation_energy_eV_per_atom": -1.988, "energy_above_hull_meV_per_atom": 46, "cohesive_energy_eV_per_atom": 3.89, "band_gap_eV": 1.96, "gap_is_direct": false, "least_direct_gap_eV": 1.98, "density_g_per_cm3": 4.37, "volume_Å3_per_atom": 32.95, "magnetic_order": "ferromagnetic", "kind_of_order_is_decided_in_this_method": false, "net_moment_μB_per_formula_unit": 4.0, "formation_energy_with_spin_orbit_eV_per_atom": -1.961, "band_gap_with_spin_orbit_eV": 1.83, "dimensions_of_bonding": 3, "is_polar": false, "nearest_neighbours_Å": {"Ca–Br": 2.88, "Np–Br": 2.9, "Na–Br": 2.98}, "neighbours": {"Na": "6 Br at 2.98 Å [NaBr₆ octahedron, angles 86 to 94°]", "Ca": "6 Br at 2.88 Å [CaBr₆ octahedron, angles 86 to 92°]", "Np": "6 Br at 2.90 Å [NpBr₆ octahedron, angles 85 to 93°]", "Br": "1 Ca at 2.88 Å, 1 Np at 2.90 Å and 1 Na at 2.98 Å"}, "lowest_mixture_of_other_formulas": [{"formula": "NpBr3", "space_group": "P6_3/m", "share_of_atoms": 0.444, "formation_energy_eV_per_atom": -1.952, "structure_is_from": "the Materials Project"}, {"formula": "CaBr2", "space_group": "R-3m", "share_of_atoms": 0.333, "formation_energy_eV_per_atom": -2.298, "structure_is_from": "Alexandria"}, {"formula": "NaBr", "space_group": "Fm-3m", "share_of_atoms": 0.222, "formation_energy_eV_per_atom": -1.8, "structure_is_from": "the Materials Project"}], "energy_above_that_mixture_meV_per_atom": 46}, "notes_on_the_results": {"notes": ["Through its 6 Br, Na shares corners with 6 Ca and 6 Np. Through its 6 Br, Ca shares edges with 3 Np, and corners with 6 Na. Through its 6 Br, Np shares edges with 3 Ca, and corners with 6 Na.", "The CaBr₂ in the mixture lies 7 meV per atom below a measured form, which is in space group Pnnm (COD 4031227).", "The magnetic order is undecided, since the lowest states are too close to rank with confidence. The spins lie 7.3 Å or more apart and hardly couple, so they would be paramagnetic at all but the lowest temperatures.", "The band gap is indirect, from Γ to M. Both edges of the gap belong to the majority spin. The least direct gap within one spin lies at Γ. r²SCAN puts the filled 5f levels of neptunium too high and the empty ones too low, so the real gap may be much wider than r²SCAN's, as it was by 1.5 to 2 eV in our tests of three dioxides."]}, "run_times": {"relaxation_and_ground_state": ["The learned potential PET-OMat, first guess at the structure, which DFT may not use (18 atoms): 9 s on 4 vCPUs (AMD EPYC).", "r²SCAN+rVV10 single point, 3 runs (18 atoms, 18 k-points, spin-polarised): from 75 s (light settings) to 2.0 min on 4 vCPUs (Intel Xeon), summing to 5.1 min.", "r²SCAN+rVV10 single point, 7 runs (spin-polarised): from 20 s (18 atoms, 32 k-points, light settings) to 1.8 min (36 atoms, 16 k-points, light settings) on 16 vCPUs (Intel Xeon), summing to 7.6 min.", "r²SCAN+rVV10 relaxation (18 atoms, 18 k-points, spin-polarised, 6 steps): 2.4 min on 16 vCPUs (Intel Xeon).", "r²SCAN+rVV10 single point with band energies, 3 runs (18 atoms, spin-polarised): from 40 s (75 k-points, bands at 9 k-points) to 57 s (12 k-points, bands at 10 k-points) on 16 vCPUs (Intel Xeon), summing to 2.4 min.", "r²SCAN+rVV10+SOC single point with band energies, 2 runs (18 atoms, 12 k-points): 1.9 min (bands at 10 k-points) and 13 min (with a search for the band edges over many further k-points) on 16 vCPUs (Intel Xeon).", "Together these used 7.6 vCPU-hours."]}}